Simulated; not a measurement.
{"formula": "Fe2AuO", "space_group": "Ima2", "property": "orbital make-up of the electronic states", "method": {"name": "r²SCAN, with Löwdin's projections of the states", "program": "our DFT code", "known_error": "In our tests on 61 crystals, our DFT code and VASP agreed within 0.05 eV on a centre and 1 point on a share nine times in ten, but another choice of orbitals often changes a share by 10 to 60% of itself, and typically moves a centre by 0.1 eV, or by 0.3 for an early metal's d and 0.7 for a metal's p."}, "notes": ["Our DFT code projects the states on free atoms' orbitals, made orthogonal by Löwdin's method, and our own script averages over energy, so counts and shares are approximate.", "A shell's centre is the mean energy of the middle 80% of its filled states, over all its element's atoms, and its marks are the means around their 10% and 90% points. Its count includes its share of the bonds, so a formally empty shell has one too.", "What a shell has below the lowest energy that is counted, as in the 2s bands of N, O and F, is left out, so its count can be short.", "Energies are from the Fermi level, and states are counted down to −12 eV. A shell may have gaps between its marks, so its centre is a mean and needn't be a level. Weight in a distant band can pull a mark far out, and the centre too.", "Densities of states are of both spins, and are converged to about 5%, except beside narrow peaks and in dips. Those at the Fermi level are averaged over about 0.1 eV, so beside a steep edge they take in its tail.", "The rest of the states lies in shells that aren't named, such as most elements' outer s, or in no orbital, as between the atoms. Most metals' empty p shells aren't projected on, so their neighbours' counts and shares take in part of that weight.", "These states are calculated without spin–orbit coupling, which would split Au 5d.", "The remaining notes are on the crystal's structure and ground state.", "r²SCAN can give a metal moments that are too large, or that the real one lacks, and can choose the wrong order.", "r²SCAN puts the magnetic metals Cr, Fe and Co too low in energy beside many of their compounds, so this crystal's energy above the hull may be too high."], "structure": {"cell": {"a": 5.675, "b": 9.415, "c": 4.007}, "sites": [["Fe", "4a", 0, 0, 0], ["Fe", "4b", 0.25, 0.1363, 0.4274], ["Au", "4b", 0.25, 0.6455, 0.9829], ["O", "4b", 0.25, 0.1463, 0.9282]], "relaxed_in": "r²SCAN", "starting_structure": "a calculated one from the Alexandria database"}, "values": {"filled_shells": {"Fe 3d": {"electrons_per_atom": 6.4, "centre_eV": -3.49, "lower_mark_eV": -6.3, "upper_mark_eV": -0.9}, "Au 5d": {"electrons_per_atom": 9.7, "centre_eV": -4.66, "lower_mark_eV": -6.0, "upper_mark_eV": -3.1}, "O 2p": {"electrons_per_atom": 5.1, "centre_eV": -6.33, "lower_mark_eV": -8.2, "upper_mark_eV": -2.4}}, "states_at_the_fermi_level_per_eV_per_atom": 0.34, "mean_states_per_eV_per_atom_in_ranges_from_the_fermi_level": {"−1.5 to 0 eV": 0.6, "−0.3 to 0 eV": 0.35, "0 to 0.3 eV": 0.55, "0 to 1.5 eV": 0.83}, "shares_at_the_fermi_level_percent": {"Fe 3d": 75, "O 2p": 4, "Au 5d": 3, "the rest": 18}, "states_at_the_fermi_level_per_eV_per_atom_of_its_element": {"Fe 3d": 0.52, "Au 5d": 0.042, "O 2p": 0.059}}, "ground_state": {"method": "r²SCAN", "program": "our DFT code", "energy_above_hull_meV_per_atom": 236, "magnetic_order": "ferromagnetic", "kind_of_order_is_decided_in_this_method": false}, "notes_on_the_results": {"notes": ["Within 1.5 eV of the Fermi level the density of states, per eV and atom and averaged over about 0.1 eV, is highest (1.36) at +1.25 eV. Within 1.5 eV of the Fermi level it is lowest (0.30) at −0.10 eV.", "The remaining notes are on the crystal's structure and ground state.", "The crystal's relaxation began in space group I-42d with 8 atoms in the primitive cell, and didn't keep that symmetry."]}, "run_times": {"this_property": ["Our DFT code, r²SCAN single point with density of states (16 atoms, 216 k-points, 1,344-point k-mesh for the density of states, spin-polarised): 7.8 min on 16 vCPUs (Intel Xeon)."]}}